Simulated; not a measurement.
{"formula": "Tl2MnCl5", "space_group": "Cm", "property": "refractive index and optical absorption", "method": {"name": "r²SCAN+U+rVV10 by independent particles, moved to HSE06's gap, without excitons, local fields, phonons or spin–orbit coupling", "program": "dft", "known_error": "We have no test on magnets, and in our tests on 54 other crystals with direct gaps over 1.2 eV, it missed the refractive index measured below the gap by 3% on average."}, "notes": ["In a magnet one shift for all transitions is crude, and those within an ion's own shell, which colour many such crystals, are missing. If p, d or f levels of Tl form a band edge, spin–orbit coupling mixes them, which can brighten a weak or forbidden transition, though not one that parity forbids.", "The onsets share the error of HSE06's gap. In our tests on 44 magnetic insulators of 3d metals, HSE06 missed the measured gap, mostly an edge of absorption, by 0.7 eV on average, and was usually too wide.", "Coordinates of k are in the reciprocal axes of the conventional cell.", "The remaining notes are on the crystal's structure and ground state.", "In our tests on five chlorides and bromides, the gap in r²SCAN with a U was up to 1.5 eV too narrow.", "r²SCAN+U+rVV10 can choose the wrong magnetic order, or give one to a crystal that really has none."], "structure": {"cell": {"a": 11.389, "b": 6.974, "c": 7.134, "beta": 126.77}, "sites": [["Tl", "2a", 0, 0, 0], ["Tl", "2a", 0.4974, 0, 0.4594], ["Mn", "2a", 0.2282, 0, 0.702], ["Cl", "2a", 0.9729, 0, 0.4181], ["Cl", "4b", 0.2458, 0.2305, 0.9476], ["Cl", "4b", 0.2828, 0.2299, 0.5347]], "relaxed_in": "r²SCAN+U+rVV10 (U = 1.7 eV on Mn)", "starting_structure": "a calculated one from the Alexandria database"}, "values": {"refractive_index_at_long_wavelengths": 2.05, "electronic_permittivity": 4.19, "refractive_index_at_589_nm": 2.37, "refractive_index_at_589_nm_by_polarisation": {"perpendicular to the bc plane": 2.11, "along b": 2.46, "along c": 2.53}, "birefringence_at_long_wavelengths": 0.187, "birefringence_at_589_nm": 0.421, "abbe_number": null, "onset_of_direct_absorption_at_1_per_μm_eV": 2.25, "onset_above_band_gap_eV": 0.34, "onset_of_direct_absorption_at_10_per_μm_eV": 2.27, "direct_absorption_at_589_nm_per_μm": 0, "efficiency_of_an_ideal_solar_cell_0.5_μm_thick_by_direct_absorption_percent": 14.2}, "ground_state": {"method": "r²SCAN+U+rVV10", "program": "dft", "energy_above_hull_meV_per_atom": 81, "magnetic_order": "ferromagnetic"}, "notes_on_the_results": {"notes": ["Every transition is moved up by 1.07 eV, which makes the least direct gap 2.25 eV, as in HSE06. The band gap in HSE06 is 1.91 eV, and without phonons nothing is absorbed between the two.", "The transition across r²SCAN+U+rVV10's least direct gap, at a point near k = (0.21, 0.21, −0.12), is weak: its Kane energy 2|p|²/m is 0.07 eV, as a mean over polarisations. No transition at that point up to 3.0 eV higher has a mean Kane energy of 1 eV. But absorption is strong just above that gap, so the transition across the least direct gap doesn't describe the edge.", "Up to 9 eV, the mean ε₂, smoothed by 0.1 eV, has peaks of 2.5 at 2.4 eV, 1.3 at 3.4 eV and 6.2 at 7.5 eV.", "The mean index doesn't rise from 656 nm to 486, where it is 2.23 and 2.13, so it has no Abbe number.", "Sunlight (AM1.5G) offers 16.8 mA/cm² above the band gap of 1.91 eV, of which a film 500 nm thick on a mirror, with no reflection at its front, absorbs 9.7 by direct transitions. With only the radiative loss of a perfect absorber with that gap, a film's efficiency would be 14.2%. With so indirect a gap a real film also absorbs with a phonon's help, as silicon does, and could be far more efficient.", "The remaining notes are on the crystal's structure and ground state.", "The crystal's relaxation began in space group I4mm with 8 atoms in the primitive cell, and didn't keep that symmetry."]}, "run_times": {"this_property": ["HSE06 single point with band energies (8 atoms, 3×3×3 k-mesh, bands at 7 k-points, spin-polarised): 42 s on 16 vCPUs (Intel Xeon).", "r²SCAN+U+rVV10 single point with independent-particle optics (8 atoms, 192 k-points, 48-point k-mesh for the optics, 86 bands, k·p interpolation between the k-points, spin-polarised): 55 s on 16 vCPUs (Intel Xeon).", "r²SCAN+U+rVV10 single point with independent-particle optics (8 atoms, 192 k-points, 1 k-point for the optics, 18 empty bands, spin-polarised): 78 s on 16 vCPUs (Intel Xeon).", "Together these used 47 vCPU-minutes."]}}